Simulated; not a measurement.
{"formula": "SiSe2", "space_group": "P2_1/c", "property": "point defect", "of": {"defect": "N on Se's site", "site": ["Se", "4e", 0.4177, 0.171, 0.3986]}, "method": {"name": "r²SCAN+rVV10 supercell at one k-point, searched from several starting structures in PBEsol, corrected for its size, and set against HSE06's band edges", "program": "VASP 6.6.1, with our DFT code for the band edges and the permittivity, and pydefect 0.10.1 for the correction", "known_error": "Twenty-four acceptors' levels were 0.26 eV from measured ones on average, and mostly too deep, and localised holes were up to 0.8 eV too deep; formation energies were 0.5 eV off for Schottky and Frenkel pairs, nearly all in halides, and a like calculation of neutral oxygen vacancies was 0.8 eV off."}, "notes": ["Charges from +1 to −1 were calculated, in a supercell of 96 atoms whose images lie 13.7 Å apart. There, at one mean-value k-point, away from Γ, VASP relaxed ten defect structures with PBEsol, and then, with r²SCAN+rVV10, the best at each charge that the defect held. A relaxation stops, often at its first step in the second functional, once it is predicted to gain under 4 meV more in the first or 8 meV in the second, and that gain is counted. One that runs out of steps may have up to 50 meV left. The size correction (after Kumagai and Oba) uses a static permittivity of 4.4 to 8.0 by axis. Of three sites it is on the one that is lowest at a charge of −1, by 0.22 and 0.79 eV in PBEsol. Its other charges were started only there, and on another site its levels may differ. Of the eight sites that Se has, only three were calculated.", "The remaining notes are on the crystal's structure and ground state.", "A crystal with this formula and space group has been made, but this one began from another, predicted structure, and needn't have the same arrangement of atoms.", "The gap in r²SCAN+rVV10 is typically 20 to 30% too narrow, by our tests."], "caution": "Some of these results are doubtful; see the notes after them.", "values": {"host_band_gap_eV": 3.09, "stable_charges": [0, -1], "further_charges_may_be_stable": true, "transition_levels": [{"charges": "0/-1", "above_valence_band_eV": 0.82, "below_conduction_band_eV": 2.26, "kind": "hole localised at the defect"}], "formation_energy_with_fermi_level_at_valence_band_top_eV": {"0": 2.21, "-1": 3.03}, "formation_energy_with_fermi_level_in_mid_gap_eV": 1.49, "growth_for_these_energies": {"favours_the_defect": "most", "chemical_potentials_from_elements_at_0_K_eV": {"N": -1.23, "Se": 0.0}, "in_equilibrium_with": ["elemental Se", "solid Si₃N₄ from the Materials Project"]}, "unpaired_electrons": {"0": 1, "-1": 0}, "capture_of_a_carrier": {"charge_before": 0, "captures": "electron", "zero_phonon_line_eV": 2.26, "relaxation_energy_eV": 0.29, "mean_phonon_energy_meV": 37, "huang_rhys_factor": 7.9, "classical_barrier_to_nonradiative_capture_eV": 3.3, "emission_peak_if_radiative_eV": 1.97, "emission_width_at_300_K_eV": 0.31}}, "structure": {"cell": {"a": 6.877, "b": 16.45, "c": 11.982, "beta": 90.69}, "sites": [["Si", "4e", 0.1616, 0.1543, 0.2789], ["Si", "4e", 0.1658, 0.5034, 0.2927], ["Si", "4e", 0.3355, 0.1507, 0.7227], ["Si", "4e", 0.336, 0.693, 0.2247], ["Se", "4e", 0.0888, 0.6707, 0.0996], ["Se", "4e", 0.1617, 0.0274, 0.2011], ["Se", "4e", 0.161, 0.2467, 0.1384], ["Se", "4e", 0.2236, 0.1119, 0.8938], ["Se", "4e", 0.281, 0.0347, 0.6219], ["Se", "4e", 0.3324, 0.6092, 0.3757], ["Se", "4e", 0.3379, 0.676, 0.7879], ["Se", "4e", 0.4177, 0.171, 0.3986]], "relaxed_in": "r²SCAN+rVV10", "starting_structure": "a guess, made by putting other elements into another crystal's structure, and relaxing or resizing it with learned potentials"}, "ground_state": {"method": "r²SCAN+rVV10", "program": "our DFT code", "energy_above_hull_meV_per_atom": 0, "magnetic_order": "none"}, "notes_on_the_results": {"notes": ["Aligned by the mean electrostatic potential, HSE06's valence-band top lies 0.32 eV below r²SCAN+rVV10's, and its conduction-band bottom 0.22 eV above r²SCAN+rVV10's, whose gap is 2.54 eV with the supercell's settings. Unless it is said below, a deep level stays put while those edges move, so its depth changes by that edge's shift.", "At the level (0/−1) the hole is localised on a pair of Se that were 3.81 Å apart. Its energy is taken from the orbital that it empties, in the distorted cell with that orbital filled, since r²SCAN would spread it out, and moves with the valence-band top from r²SCAN to HSE06. It isn't known whether the defect can turn positive, since no starting structure put a second hole into the first one's distortion.", "At a charge of −1, it has 2 Si at 1.65 Å, where Se had 2 Si at 2.28 Å, and lies 0.7 Å off the site. At a charge of 0 the defect has the localised hole. It is shared by two Se, which close from 3.81 to 3.57 Å and hold 36% and 33% of its orbital.", "At a charge of 0 the defect can capture an electron from the conduction-band bottom, which frees 2.26 eV. The atoms then move, by 2.9 amu^½ Å in mass-weighted distance, and give 0.29 eV to phonons, so the emission peaks at 1.97 eV. Of that relaxation, 0.06 eV is the correction for the cell's size, mostly for the ions' polarisation beyond it. The motion and its forces are only those within the cell. By the forces that set off that motion, the phonons' mean energy is 37 meV, and so the Huang–Rhys factor is 7.9. That makes the band 0.25 eV wide at half its height in the cold, and 0.31 eV at 300 K. The two states' parabolas cross 3.3 eV up, which is the classical barrier to capture without light. Any error in HSE06's gap passes into these energies. Stiff modes rule the phonons' mean energy, so the Huang–Rhys factor is a lower bound. In our tests in GaN, this method's emission peaks were 0.15 to 0.9 eV too low.", "N₂ is taken as no richer than at 1000 K and 1 bar, and all else is at 0 K. With the Fermi level less than 0.05 eV below the conduction-band bottom its energy is below zero, so it would form until it had pushed the Fermi level back.", "Only the nearest neighbours are listed, so longer bonds may be left out. HSE06 often makes so wide a gap too narrow, by a few tenths of an eV or, in the widest, by over 2 eV, so levels may lie further from one edge or both than is given, and one just inside the true gap may be missed. The edges' error also passes into the formation energies of charged states, and of those with a shallow or localised carrier."]}, "run_times": {"this_property": ["Our DFT code, r²SCAN single point, 2 runs (48 atoms): 16 s (8 k-points) and 29 s (36 k-points) on 16 vCPUs (AMD EPYC).", "Our DFT code, r²SCAN single point with band energies, 3 runs (48 atoms): from 18 s (20 k-points, bands at 4 k-points) to 36 s (8 k-points, bands at 28 k-points) on 16 vCPUs (AMD EPYC), summing to 75 s.", "Our DFT code, HSE06 single point with band energies (48 atoms, 4 k-points, bands at 1 k-point): 6.7 min on 32 vCPUs (Intel Xeon).", "Our DFT code, r²SCAN DFPT Γ-point phonons, permittivity and Born charges with their ground state (48 atoms, 12 k-points, 24-point k-mesh for the density and further k-points of its own for the field's response): 7.5 min on 16 vCPUs (AMD EPYC).", "pydefect, finite-size charge corrections, 19 runs: 2 to 4 s each on 4 vCPUs (Intel Xeon), summing to 44 s.", "Its runs, timed or not, include those on the perfect crystal, and any on an element, but not those behind its hull of competing phases."]}}